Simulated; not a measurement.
{"formula": "Cr8Rh", "space_group": "I4/mmm", "property": "Bader charges", "method": {"name": "r²SCAN, with Bader's analysis of the density", "program": "our DFT code", "known_error": "In our tests on over 100 crystals, our DFT code's and VASP's mean charges of an element differed by 0.01 e in the median, and by about 0.3 e at most, in perchlorates, where our DFT code's match a calculation with all the electrons."}, "notes": ["Sites are numbered by element in the order of the structure's list, and are given only where an element's atoms differ by 0.05 e or more.", "A Bader charge is not an oxidation state: in a salt it's usually smaller, and in an alloy it also counts how the atoms share the space.", "Our own script averages the atoms' charges, and gives any maximum of the density on a bond between two like atoms of a non-metal or metalloid to those atoms.", "Electrons between the atoms, as in an electride, count as an atom's unless the density has a maximum there.", "The remaining notes are on the crystal's structure and ground state.", "r²SCAN puts the magnetic metals Cr, Fe and Co too low in energy beside many of their compounds, so one that has been made can seem unstable, most of all where that element is among its competing phases.", "r²SCAN can give a metal moments that are too large, or that the real one lacks, and can choose the wrong order.", "r²SCAN's large moments on Cr made several metals' volumes over 5% too large in our tests."], "structure": {"cell": {"a": 8.921, "c": 2.986}, "sites": [["Cr", "8h", 0.3302, 0.3302, 0], ["Cr", "8i", 0.3324, 0, 0], ["Rh", "2a", 0, 0, 0]], "relaxed_in": "r²SCAN", "starting_structure": "a calculated one from the Alexandria database"}, "values": {"mean_charges_e": {"Cr": 0.15, "Rh": -1.22}, "charges_of_unlike_sites_e": {"Cr1": 0.23, "Cr2": 0.08}, "mean_basin_volumes_Å3": {"Cr": 12.6, "Rh": 18.2}}, "ground_state": {"method": "r²SCAN", "program": "our DFT code", "energy_above_hull_meV_per_atom": 54, "magnetic_order": "antiferromagnetic"}, "run_times": {"this_property": ["Our DFT code, r²SCAN single point with Bader charges (18 atoms, 352 k-points, spin-polarised): 49 s on 16 vCPUs (Intel Xeon)."]}}